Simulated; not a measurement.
{"formula": "PdP2", "space_group": "C2/c", "property": "point defect", "of": {"defect": "O on P's site"}, "method": {"name": "HSE06 supercell at one k-point, with the atoms held where r²SCAN left them after a search in PBEsol, and corrected for its size", "program": "VASP 6.6.1, with our DFT code for the band gap and the permittivities, and pydefect 0.10.1 for the correction", "known_error": "Twenty donors' levels were 0.13 eV from measured ones on average, but the eight deeper than 0.1 eV were 0.3 off and the worst 1.2."}, "notes": ["Charges from +1 to −1 were calculated, in a supercell of 54 atoms whose images lie 10.0 Å apart. There, at one mean-value k-point, away from Γ, VASP relaxed eleven defect structures with PBEsol, and then, with r²SCAN, the best at each charge that the defect held. A relaxation stops, often at its first step in the second functional, once it is predicted to gain under 4 meV more in the first or 8 meV in the second, and that gain is counted. One that runs out of steps may have up to 50 meV left. The size correction (after Kumagai and Oba) uses a static permittivity of 18 to 21 by axis.", "Only the nearest neighbours are listed, so longer bonds may be left out."], "caution": "Some of these results are doubtful; see the notes after them.", "structure": {"cell": {"a": 6.894, "b": 5.864, "c": 5.887, "beta": 121.67}, "sites": [["Pd", "4c", 0.25, 0.25, 0], ["P", "8f", 0.1862, 0.1241, 0.334]], "relaxed_in": "r²SCAN", "starting_structure": "a calculated one from the Materials Project"}, "values": {"host_band_gap_eV": 1.0}, "ground_state": {"method": "r²SCAN", "program": "our DFT code", "energy_above_hull_meV_per_atom": 0, "magnetic_order": "none"}, "notes_on_the_results": {"notes": ["VASP then ran HSE06 on three of the defect's structures and on the perfect cell, with the atoms held. Those are the states that were stable in r²SCAN or might become so, and the hybrid hasn't tested any other charge. The valence-band top is the perfect cell's highest level, moved by r²SCAN's step from its k-point to the true top, and the gap of 1.0 eV is HSE06's by our DFT code.", "The study in r²SCAN has these doubts. At a charge of 0 the search missed a lower structure, that of the next charge, so its energy and levels aren't settled. That charge may be the lowest in mid-gap, so the energy there isn't settled. The hybrid ran only on its structures, so a level beside a charge of 0 isn't settled here either.", "As the Fermi level rises through the gap, the defect's charge seems to go from +1 to −1. (+1/−1) isn't settled, and came out 0.90 eV above the valence-band top and 0.10 eV below the conduction-band bottom. It takes more than one electron at once, but there the charge 0 lies 0.08 eV higher, so near that a negative U isn't shown.", "Counting from the valence-band top, the study from r²SCAN's energies, in the same gap, has (+1/−1) at 0.77 eV. Not all of that study's levels are settled.", "At a charge of +1, it has 2 P at 1.75 to 1.79 Å, where P had 2 P at 2.22 Å and 2 Pd at 2.35 Å (of which 2 Pd are now 2.60 to 2.64 Å away), and lies 0.5 Å off the site. At a charge of −1, it has 1 P at 1.61 Å and 2 Pd at 2.35 to 2.41 Å, where P had 2 P at 2.22 Å and 2 Pd at 2.35 Å (of which 1 P is now 3.07 Å away), and lies 0.5 Å off the site.", "The remaining notes are on the crystal's structure and ground state.", "At its size, the gap in r²SCAN is typically 20 to 40% too narrow, by our tests, and can be under half the real one."]}, "run_times": {"this_property": ["Our DFT code, r²SCAN single point (6 atoms, 100 k-points): 6 s on 4 vCPUs (AMD EPYC).", "Our DFT code, HSE06 single point with band energies (6 atoms, 150 k-points, bands at 10 k-points): 81 s on 16 vCPUs (AMD EPYC).", "Our DFT code, r²SCAN single point with band energies (6 atoms, 175 k-points, bands at 4 k-points): 6 s on 4 vCPUs (AMD EPYC).", "Our DFT code, r²SCAN DFPT Γ-point phonons, permittivity and Born charges with their ground state (6 atoms, 216 k-points, 405-point k-mesh for the density and further k-points of its own for the field's response): 43 s on 16 vCPUs (AMD EPYC).", "pydefect, finite-size charge corrections, 12 runs: 2 to 3 s each on 4 vCPUs, summing to 25 s.", "Its runs, timed or not, include those on the perfect crystal, and the semilocal search for the defect's structures."]}}